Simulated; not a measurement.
{"formula": "Zn2SiO4", "space_group": "Pbca", "property": "effective masses", "method": {"name": "r²SCAN without spin–orbit coupling or phonons, as the bare bands' conductivity masses, averaged over each edge's carriers at 300 K", "program": "The DFT code and BoltzTraP2 26.3.1", "known_error": "We have no test on bands as narrow as its holes', whose masses depend strongly on the functional, and whose real carriers often hop as small polarons, while in our tests the electrons' masses of 12 semiconductors were 8% off HSE06's."}, "notes": ["A carrier's mass is the harmonic mean over directions.", "The distance to the next band is the least at one k-point, among the states within 0.1 eV of the edge.", "Coordinates of k are in the reciprocal axes of the conventional cell.", "The remaining notes are on the crystal's structure and ground state.", "The measured crystal that matches it was made under high pressure, and may be only metastable at normal pressure.", "A real form can lie above another if it is made at high pressure or temperature. DFT can also misrank two forms, as r²SCAN puts rutile above anatase, and hcp Co above bcc.", "The gap in r²SCAN is typically 20 to 30% too narrow, by our tests."], "caution": "Some of these results are doubtful; see the notes after them.", "structure": {"cell": {"a": 6.108, "b": 10.905, "c": 9.678}, "sites": [["Zn", "8c", 0.0563, 0.1594, 0.185], ["Zn", "8c", 0.1539, 0.5634, 0.9193], ["Si", "8c", 0.1371, 0.6246, 0.6196], ["O", "8c", 0.0758, 0.1359, 0.9814], ["O", "8c", 0.0971, 0.5132, 0.7301], ["O", "8c", 0.1495, 0.0987, 0.5231], ["O", "8c", 0.1686, 0.7511, 0.2148]], "relaxed_in": "r²SCAN", "starting_structure": "a measured one from the Crystallography Open Database"}, "values": {"electron_mass_mₑ": 0.37, "electron_masses_by_direction_mₑ": {"along a": 0.36, "along c": 0.37, "along b": 0.4}, "electron_density_of_states_mass_mₑ": 0.37, "effective_density_of_conduction_states_at_300_K_per_cm3": 5.6e+18, "conduction_bottom_at": "Γ", "distance_to_the_next_conduction_band_eV": 1.49, "hole_mass_mₑ": 5.2, "hole_masses_by_direction_mₑ": {"along a": 3.5, "along b": 5.0, "along c": 11}, "hole_density_of_states_mass_mₑ": 7.6, "effective_density_of_valence_states_at_300_K_per_cm3": 5.2e+20, "valence_top_at": "near k = (0.43, 0, 0)", "distance_to_the_next_valence_band_eV": 0.0}, "ground_state": {"method": "r²SCAN", "program": "dft", "energy_above_hull_meV_per_atom": 45, "magnetic_order": "none"}, "notes_on_the_results": {"notes": ["HSE06 puts the valence top at Γ, so the holes' masses may differ from these.", "The remaining notes are on the crystal's structure and ground state.", "The crystal lies 45 meV per atom above another structure of this formula, a measured one (COD 9007627) in space group R-3."]}, "run_times": {"this_property": ["r²SCAN single point with band energies, 6 runs (56 atoms, 16 k-points): from 19 s (bands at 24 k-points) to 2.5 min (bands at 320 k-points) on 16 vCPUs (AMD EPYC), summing to 8.5 min.", "r²SCAN single point with band energies (56 atoms, 16 k-points, bands at 1 k-point): 34 s on 4 vCPUs (AMD EPYC).", "BoltzTraP2, band interpolation and Boltzmann transport (56 atoms, 16 bands, 399 irreducible k-points): 9 s on 4 vCPUs (Intel Xeon).", "Together these used 2.3 vCPU-hours."]}}